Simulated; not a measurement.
{"property": "how strain changes a hop's barrier", "host": "rutile GeO2", "formula": "GeO2", "defect": "an interstitial Ag", "symbol": "Ag_i", "method": "Plane-wave PAW DFT, in a supercell of 144 sites with one k-point away from Γ, Gaussian smearing of 0.01 eV and no symmetry, at 0 K and without vibrations, dispersion or spin–orbit coupling. The starts are the lowest form and the highest saddle of the lowest path for long-range travel that a search with elastic bands had found in r²SCAN, without strain and with an older build. r²SCAN relaxed the atoms to 0.005 eV/Å without strain, and to 0.01 at each strain of the series. The saddle, to twice those forces, came from a minimum-mode search that tested its curvature and order once but not its ends, and was mostly followed by relaxations across that mode and our own Newton steps along it. HSE06 and PBEsol each moved the atoms again, without strain. Each method has its own lattice and elastic constants, and its cutoff's middle is 570 eV in r²SCAN, 510 eV in HSE06 and 510 eV in PBEsol. Each relaxed cell was searched for lower electronic states. A strained one starts from the unstrained structure and magnetic order, so another form may come lower under strain. Dipoles come from the stress less the perfect supercell's, averaged over the defect's own symmetry. Charged formation energies have Kumagai and Oba's correction, with r²SCAN's static permittivity and its slope in the strain. Their dipoles take the band edge's own slope, in place of the program's estimated offset. A barrier is a plain difference of energies.", "known_error": "This kind missed its check against measurements. The main methods missed five measured migration volumes, all small, by 93% of their mean size on average. Only one was in a host with a gap, germanium, where r²SCAN has the right sign but over twice the size. No saddle's anisotropy was checked. A migration volume can depend on the supercell's size, mostly in oxides and Ge. In r²SCAN a larger supercell changed 13 of 77 migration volumes by over 10% and 0.5 Å³, with a median of 19% among those. Ten of them were among the 32 in oxides, and two among the five in Ge.", "definitions": "Strain and stress are positive in tension. The conventional cell's a lies along x and its b in the plane of x and y, and tensors are listed as xx, yy, zz, yz, xz and xy. The elastic dipole is minus the formation energy's slope in the strain, with the atoms' chemical potentials fixed. The relaxation volume is that energy's slope in the pressure, where 1 Å³ is 6.24 meV/GPa. It's the crystal's change of volume at a fixed number of sites. An atom's listed neighbours are only its nearest, and may leave out bonds that are over about a tenth longer. A charged defect's values depend on where its electrons go, and have the Fermi level tied to the valence band's top unless they name the conduction band. Where a strain splits either edge, dipoles and slopes take its mean. The barrier is the saddle's energy over the lowest form's, which needn't lie beside it, and leaves out the defect's formation. The migration dipole is the saddle's less the mean over the lowest form's orientations, and a positive migration volume means that pressure raises the barrier. Under biaxial strain the crystal is a film on the named plane with a free face, and under uniaxial stress a bar along the named direction with free sides, both by linear elasticity. Slopes are for the printed orientation under each equivalent plane or direction. The series takes at each sign the one that lowers the energy most, as if the defect could turn, and does so for the form and the saddle separately, so it gives the easiest copy of this hop, which needn't be enough for long-range travel. The barrier's slopes hold only while a strain splits the lowest form's orientations by less than kT.", "notes": ["Another form lay within 0.15 eV of the lowest, and could fall below it under strain.", "This charge needn't be the stable one at a given Fermi level.", "Without strain, one such path runs only along one line, or any equivalent one, and the search found none as low that spreads further."], "host_crystal": {"space_group": "P4_2/mnm", "a_b_c_Å": {"r²SCAN": [4.412, 4.412, 2.87], "HSE06": [4.408, 4.408, 2.861], "PBEsol": [4.428, 4.428, 2.884]}, "volume_per_atom_Å3": {"r²SCAN": 9.31, "HSE06": 9.27, "PBEsol": 9.42}, "bulk_modulus_GPa": {"r²SCAN": 241, "HSE06": 244, "PBEsol": 220}, "elastic_constants_in_r²SCAN_GPa": {"C11": 324, "C12": 181, "C13": 177, "C33": 581, "C44": 157, "C66": 259}, "band_gap_eV": {"r²SCAN": 2.5, "HSE06": 3.85, "PBEsol": 1.58}, "gap_under_pressure_meV_per_GPa": {"r²SCAN": 51.4, "HSE06": 52.8, "PBEsol": 51.4}}, "lowest_form": {"charge": 1, "net_spin_μB": 0, "structure_in_r²SCAN": {"point_group_within_0.1_Å": "-4", "in_words": "One Ag lies between the sites, with 4 O at 2.11 to 2.12 Å and 4 Ge at 2.54 Å. The host's other largest moves are O by 0.38 Å, O by 0.37 Å, O by 0.37 Å and O by 0.37 Å.", "nearest_atoms_Å": ["Ag 0.00 0.00 0.00", "O -1.65 1.06 0.77", "O 1.07 1.65 -0.78", "O 1.66 -1.06 0.77", "O -1.05 -1.66 -0.78", "Ge 0.07 2.43 0.73", "Ge -2.43 0.06 -0.73", "Ge 2.44 -0.07 -0.74", "Ge -0.06 -2.44 0.73"]}, "Bader_charges_and_volumes_in_r²SCAN": "Ag +0.58 e and 12.2 Å³; the perfect host's Ge +2.61 e and 5.9 Å³; the perfect host's O -1.31 e and 11.0 Å³", "elastic_dipole_eV": {"r²SCAN": [34.3, 34.3, 18.2, 0.0, 0.0, 0.0], "HSE06": [35.7, 35.7, 17.2, 0.0, 0.0, 0.0], "PBEsol": [30.1, 30.1, 17.5, 0.0, 0.0, 0.0]}, "relaxation_volume_Å3": {"r²SCAN": 21.2, "HSE06": 21.7, "PBEsol": 20.6}, "relaxation_volume_with_the_Fermi_level_at_the_conduction_band_Å3": {"r²SCAN": 29.4, "HSE06": 30.1, "PBEsol": 28.8}}, "saddle": {"charge": 1, "net_spin_μB": 0, "structure_in_r²SCAN": {"point_group_within_0.1_Å": "m", "in_words": "One Ag lies between the sites, with 2 O at 1.99 to 2.09 Å, 4 O at 2.29 to 2.33 Å, 1 Ge at 2.33 Å and 5 Ge at 2.63 to 2.86 Å. One O has 2 Ge at 1.87 Å and 1 Ag at 1.99 Å, and lies 0.57 Å from a site of O, which in the perfect crystal has 3 neighbours at a mean 1.89 Å. The host's other largest moves are Ge by 0.34 Å.", "nearest_atoms_Å": ["O -0.44 0.89 0.00", "Ag 0.44 -0.89 0.00", "Ge 0.61 1.42 -1.46", "Ge 0.61 1.42 1.46", "O 1.63 -2.60 0.00", "O -0.87 -2.03 1.49", "O -0.87 -2.03 -1.49", "Ge -1.88 -1.12 0.00", "O 2.09 -0.06 -1.42", "O 2.10 -0.06 1.42", "Ge 3.07 -0.92 0.00", "Ge 0.65 -3.34 1.46", "Ge 0.65 -3.34 -1.46"]}, "Bader_charges_and_volumes_in_r²SCAN": "Ag +0.60 e and 12.3 Å³; O -1.18 e and 9.6 Å³", "elastic_dipole_eV": {"r²SCAN": [33.8, 40.3, 19.6, 0.0, 0.0, 6.4], "HSE06": [34.7, 41.0, 18.5, 0.0, 0.0, 6.5], "PBEsol": [30.6, 35.5, 18.7, 0.0, 0.0, 5.7]}, "relaxation_volume_Å3": {"r²SCAN": 22.8, "HSE06": 23.0, "PBEsol": 22.5}, "relaxation_volume_with_the_Fermi_level_at_the_conduction_band_Å3": {"r²SCAN": 31.1, "HSE06": 31.5, "PBEsol": 30.7}}, "hop": {"largest_moves_between_its_ends": "Ag by (0.0, 0.0, 1.4) Å", "barrier_eV": {"r²SCAN": 0.19, "HSE06": 0.21, "PBEsol": 0.19}, "migration_dipole_eV": {"r²SCAN": [-0.5, 6.0, 1.5, 0.0, 0.0, 6.4], "HSE06": [-1.0, 5.4, 1.2, 0.0, 0.0, 6.5], "PBEsol": [0.4, 5.4, 1.2, 0.0, 0.0, 5.7]}, "migration_volume_Å3": {"r²SCAN": 1.7, "HSE06": 1.3, "PBEsol": 1.9}, "slopes_of_the_barrier": {"meV_per_%_of_biaxial_strain": {"(0 0 1)": {"r²SCAN": -46, "HSE06": -36, "PBEsol": -50}}, "meV_per_%_of_strain_under_uniaxial_stress": {"[1 0 0]": {"r²SCAN": 36, "HSE06": 36, "PBEsol": 25}, "[0 1 0]": {"r²SCAN": -60, "HSE06": -56, "PBEsol": -50}}}, "classical_rates_with_an_assumed_prefactor_of_1e13_per_s": {"at_400_°C": {"log10_of_hops_per_s": {"r²SCAN": 11.6, "HSE06": 11.4, "PBEsol": 11.6}, "factor_at_1_GPa_of_pressure": {"r²SCAN": 0.83, "HSE06": 0.87, "PBEsol": 0.81}, "range_of_the_methods_in_decades": 0.2}}}, "agreement_of_the_methods": "Each of the defect's volumes and slopes has 3 methods. Of the 8 that aren't close to zero, they agree on every sign, and their range is a median 11% of the largest size.", "series_in_r²SCAN": {"hydrostatic_pressure": {"volume_change_%": [-1.5, 0.0, 1.5], "pressure_GPa": [3.79, 0.0, -3.44], "lowest_form": {"mean_distance_from_Ag_to_its_4_nearest_O_Å": [2.105, 2.114, 2.123]}, "saddle": {"mean_distance_from_Ag_to_its_2_nearest_O_Å": [2.031, 2.036, 2.042]}, "barrier_eV": [0.233, 0.19, 0.157]}, "biaxial_strain_on_(0 0 1)": {"strain_%": [-2.0, -1.0, 0.0, 1.0, 2.0], "stress_GPa": [-8.91, -4.21, 0.0, 3.72, 6.98], "volume_change_per_unit_strain": 1.39, "lowest_form": {"mean_distance_from_Ag_to_its_4_nearest_O_Å": [2.094, 2.102, 2.114, 2.127, 2.14]}, "saddle": {"mean_distance_from_Ag_to_its_2_nearest_O_Å": [2.02, 2.027, 2.036, 2.048, 2.063]}, "barrier_eV": [0.361, 0.256, 0.19, 0.16, 0.148]}, "uniaxial_stress_along_[1 0 0]_unless_another_is_named": {"strain_%": [-1.0, 0.0, 1.0], "stress_GPa": [-2.09, 0.0, 2.06], "volume_change_per_unit_strain": 0.37, "lowest_form": {"mean_distance_from_Ag_to_its_4_nearest_O_Å": [2.107, 2.114, 2.113]}, "saddle": {"direction": ["[1 0 0]", null, "[0 1 0]"], "mean_distance_from_Ag_to_its_2_nearest_O_Å": [2.043, 2.036, 2.048]}, "barrier_eV": [0.183, 0.19, 0.158]}}, "run_times": ["r²SCAN relaxation and search for lower states of the perfect supercell, in the DFT code (144 atoms): 155 s on 8 vCPUs (Intel Xeon).", "r²SCAN relaxation and search for lower states, in the DFT code, 2 runs (145 atoms): 302 to 381 s each on 8 vCPUs (AMD EPYC 9755, Intel Xeon).", "r²SCAN relaxations and searches for lower states under strain of the perfect supercell, in the DFT code, 4 runs (144 atoms): 183 to 333 s each on 8 vCPUs (AMD EPYC).", "r²SCAN relaxations and searches for lower states under strain, in the DFT code (145 atoms): 1,881 s on 8 vCPUs (AMD EPYC 9755).", "r²SCAN saddle search and search for lower states, in the DFT code (145 atoms): 798 s on 8 vCPUs (Intel Xeon).", "r²SCAN saddle searches and searches for lower states under strain, in the DFT code (145 atoms): 1,791 s on 8 vCPUs (AMD EPYC 9755).", "HSE06 relaxation and search for lower states of the perfect supercell, in the DFT code (144 atoms): 21 s on one H200.", "HSE06 relaxation and search for lower states, in the DFT code (145 atoms): 28 s on one H100.", "HSE06 saddle search and search for lower states, in the DFT code (145 atoms): 27 s on one H100.", "PBEsol relaxation and search for lower states of the perfect supercell, in the DFT code (144 atoms): 51 s on 8 vCPUs (AMD EPYC).", "PBEsol relaxation and search for lower states, in the DFT code (145 atoms): 102 s on 8 vCPUs (AMD EPYC 9755).", "PBEsol saddle search and search for lower states, in the DFT code (145 atoms): 102 s on 8 vCPUs (AMD EPYC 9755)."]}